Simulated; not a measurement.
{"material": "amorphous Al₀.₆Si₀.₄O₁.₇ on GaN", "family": "amorphous insulators on GaN and silicon carbide", "design": {"channel": "GaN", "host": "Al", "guest": "Si", "share": 0.4, "nitrogen": 0}, "what": "one periodic stack of amorphous Al₀.₆Si₀.₄O₁.₇ and GaN(0001), with two interfaces", "formula": "Al28Ga120H18N120O89Si19", "method": "Quenched from the melt with the learned potential PET-MAD, and partly relaxed in r²SCAN with the channel's inner planes held. The barriers use this stack's line-up, HSE06 edges for the channel, and dielectric-dependent PBE0 edges for the vibrating glass. The channel is two mirrored halves, whose backs are capped with hydrogen and face each other across a gap.", "check_against_measurements": {"summary": "Barriers for holes were compared with 18 photoemission values from three groups, mostly of simple oxides on GaN. A change of insulator within one group's values was 0.63 eV off, against 1.03 eV for predicting no change, but among the metal oxides alone it was hardly better than predicting no change. Barriers for electrons failed the same check (1.6 eV off, no better than no change), and oxynitrides, the interface's own dipole and the other properties are unchecked.", "properties": {"barrier for holes": {"bar": "missed, with an error in a change of 0.63 eV, where 0.5 was allowed and predicting no change gives 1.03", "least_change_taken_as_resolved": "0.65 eV"}}, "failed": {"barrier for electrons": "an error in a change of 1.63 eV, against a bar of 0.50 and 1.60 for predicting no change"}}, "known_limit": "Against 12 measured cases on GaN and SiC, ten of this method's conduction edges were within about 0.8 eV, as often high as low. MgO's was about 3 eV too low, and that of an oxide of Al and Ti 1.5 eV too high. So a change in the barrier for electrons between insulators was no better than predicting none.", "caveats": ["By our own rule, a cell is partly crystallised if its cations' strongest Bragg peak is over half a perfect crystal's. Glassy ones have 0.15 to 0.4 of it, and some lie between.", "The hybrid's gaps of these glasses can miss those of real films by about 2 eV either way. Silica's is 9.9 eV against a measured 8.9 (Afanas'ev and Stesmans, 2000), and MgO's barriers on GaN are 2.3 eV for holes and 0.1 for electrons, against a measured 1.2 and 2.8 (Supardan and colleagues, 2019)."], "against_photoemission": "This very pair wasn't compared. In the check's Al₂O₃ on GaN, the insulator's conduction edge over the channel's valence edge is 0.13 eV above the median of 3 series of measurements (whose values span 0.8 eV), and the barrier for holes is within 0.1 eV of the median of 2 series of measurements (whose values span 0.8 eV). In the check's Al₀.₆₄Ti₀.₃₆O₁.₆₈ on GaN, the insulator's conduction edge over the channel's valence edge is 1.55 eV above one group's measured value, and the barrier for holes is 0.66 eV above one group's measured value. This design may miss by another amount.", "quench_ps": 13.8, "partly_crystallised": false, "strongest_bragg_peak_of_the_cations": 0.183, "barriers_ev": {"electrons": 3.571, "holes": 1.414}, "r2scan_gap_at_one_k_point_ev": 1.25, "largest_force_left_ev_angstrom": 0.139, "structure_from_learned_potential": {"lattice_angstrom": [[9.567, 5.524, 0.0], [-9.567, 5.524, 0.0], [0.0, 0.0, 48.004]], "sites_fractional": [["Ga", 0.01, 0.5021, 0.5843], ["Ga", 0.1739, 0.8417, 0.5853], ["Ga", 0.0067, 0.0051, 0.5855], ["Ga", 0.1766, 0.3395, 0.5814], ["Ga", 0.3441, 0.6698, 0.584], ["Ga", 0.3433, 0.1723, 0.5835], ["Ga", 0.5148, 0.5033, 0.5845], ["Ga", 0.6727, 0.8376, 0.5865], ["Ga", 0.5037, 0.006, 0.5835], ["Ga", 0.6936, 0.3349, 0.5889], ["Ga", 0.849, 0.6752, 0.5847], ["Ga", 0.837, 0.1798, 0.5835], ["N", 0.1759, 0.6746, 0.5725], ["N", 0.3354, 0.0033, 0.5702], ["N", 0.1743, 0.1711, 0.5715], ["N", 0.3473, 0.5033, 0.5704], ["N", 0.506, 0.8381, 0.5718], ["N", 0.5162, 0.3361, 0.5734], ["N", 0.6782, 0.6725, 0.5717], ["N", 0.8401, 0.0088, 0.5736], ["N", 0.6658, 0.1646, 0.5689], ["N", 0.8451, 0.5057, 0.5716], ["N", 0.0118, 0.8452, 0.5703], ["N", 0.012, 0.3393, 0.5696], ["Ga", 0.1675, 0.668, 0.531], ["Ga", 0.3331, 0.9998, 0.5301], ["Ga", 0.1672, 0.1663, 0.5303], ["Ga", 0.3357, 0.5006, 0.5299], ["Ga", 0.5013, 0.8345, 0.5308], ["Ga", 0.5036, 0.3339, 0.5315], ["Ga", 0.6685, 0.6678, 0.5309], ["Ga", 0.834, 0.0012, 0.5314], ["Ga", 0.666, 0.167, 0.5297], ["Ga", 0.8339, 0.4999, 0.5311], ["Ga", 0.0017, 0.8348, 0.5303], ["Ga", 0.0008, 0.3341, 0.5296], ["N", 0.0, 0.5, 0.5171], ["N", 0.1667, 0.8333, 0.5171], ["N", 0.0, 0.0, 0.5171], ["N", 0.1667, 0.3333, 0.5171], ["N", 0.3333, 0.6667, 0.5171], ["N", 0.3333, 0.1667, 0.5171], ["N", 0.5, 0.5, 0.5171], ["N", 0.6667, 0.8333, 0.5171], ["N", 0.5, 0.0, 0.5171], ["N", 0.6667, 0.3333, 0.5171], ["N", 0.8333, 0.6667, 0.5171], ["N", 0.8333, 0.1667, 0.5171], ["Ga", 0.0, 0.5, 0.4763], ["Ga", 0.1667, 0.8333, 0.4763], ["Ga", 0.0, 0.0, 0.4763], ["Ga", 0.1667, 0.3333, 0.4763], ["Ga", 0.3333, 0.6667, 0.4763], ["Ga", 0.3333, 0.1667, 0.4763], ["Ga", 0.5, 0.5, 0.4763], ["Ga", 0.6667, 0.8333, 0.4763], ["Ga", 0.5, 0.0, 0.4763], ["Ga", 0.6667, 0.3333, 0.4763], ["Ga", 0.8333, 0.6667, 0.4763], ["Ga", 0.8333, 0.1667, 0.4763], ["N", 0.1667, 0.6667, 0.4629], ["N", 0.3333, 1.0, 0.4629], ["N", 0.1667, 0.1667, 0.4629], ["N", 0.3333, 0.5, 0.4629], ["N", 0.5, 0.8333, 0.4629], ["N", 0.5, 0.3333, 0.4629], ["N", 0.6667, 0.6667, 0.4629], ["N", 0.8333, 1.0, 0.4629], ["N", 0.6667, 0.1667, 0.4629], ["N", 0.8333, 0.5, 0.4629], ["N", 0.0, 0.8333, 0.4629], ["N", 1.0, 0.3333, 0.4629], ["Ga", 0.1667, 0.6667, 0.4222], ["Ga", 0.3333, 1.0, 0.4222], ["Ga", 0.1667, 0.1667, 0.4222], ["Ga", 0.3333, 0.5, 0.4222], ["Ga", 0.5, 0.8333, 0.4222], ["Ga", 0.5, 0.3333, 0.4222], ["Ga", 0.6667, 0.6667, 0.4222], ["Ga", 0.8333, 1.0, 0.4222], ["Ga", 0.6667, 0.1667, 0.4222], ["Ga", 0.8333, 0.5, 0.4222], ["Ga", 0.0, 0.8333, 0.4222], ["Ga", 1.0, 0.3333, 0.4222], ["N", 0.0, 0.5, 0.4088], ["N", 0.1667, 0.8333, 0.4088], ["N", 0.0, 0.0, 0.4088], ["N", 0.1667, 0.3333, 0.4088], ["N", 0.3333, 0.6667, 0.4088], ["N", 0.3333, 0.1667, 0.4088], ["N", 0.5, 0.5, 0.4088], ["N", 0.6667, 0.8333, 0.4088], ["N", 0.5, 0.0, 0.4088], ["N", 0.6667, 0.3333, 0.4088], ["N", 0.8333, 0.6667, 0.4088], ["N", 0.8333, 0.1667, 0.4088], ["Ga", 0.0, 0.5, 0.3681], ["Ga", 0.1667, 0.8333, 0.3681], ["Ga", 0.0, 0.0, 0.3681], ["Ga", 0.1667, 0.3333, 0.3681], ["Ga", 0.3333, 0.6667, 0.3681], ["Ga", 0.3333, 0.1667, 0.3681], ["Ga", 0.5, 0.5, 0.3681], ["Ga", 0.6667, 0.8333, 0.3681], ["Ga", 0.5, 0.0, 0.3681], ["Ga", 0.6667, 0.3333, 0.3681], ["Ga", 0.8333, 0.6667, 0.3681], ["Ga", 0.8333, 0.1667, 0.3681], ["N", 0.1667, 0.6667, 0.3547], ["N", 0.3333, 1.0, 0.3547], ["N", 0.1667, 0.1667, 0.3547], ["N", 0.3333, 0.5, 0.3547], ["N", 0.5, 0.8333, 0.3547], ["N", 0.5, 0.3333, 0.3547], ["N", 0.6667, 0.6667, 0.3547], ["N", 0.8333, 1.0, 0.3547], ["N", 0.6667, 0.1667, 0.3547], ["N", 0.8333, 0.5, 0.3547], ["N", 0.0, 0.8333, 0.3547], ["N", 1.0, 0.3333, 0.3547], ["H", 0.3333, 1.0, 0.3335], ["H", 0.1667, 0.1667, 0.3335], ["H", 0.3333, 0.5, 0.3335], ["H", 0.5, 0.8333, 0.3335], ["H", 0.6667, 0.6667, 0.3335], ["H", 0.6667, 0.1667, 0.3335], ["H", 0.8333, 0.5, 0.3335], ["H", 0.0, 0.8333, 0.3335], ["H", 1.0, 0.3333, 0.3335], ["Ga", 0.9955, 0.5004, 0.9977], ["Ga", 0.165, 0.8351, 0.0005], ["Ga", 0.9995, 0.0002, 0.0008], ["Ga", 0.1576, 0.328, 0.9994], ["Ga", 0.3279, 0.6606, 0.9983], ["Ga", 0.3361, 0.1671, 0.0034], ["Ga", 0.5014, 0.5008, 0.0036], ["Ga", 0.6639, 0.8303, 0.0023], ["Ga", 0.4956, 0.9968, 0.0025], ["Ga", 0.6733, 0.3366, 0.0012], ["Ga", 0.83, 0.6698, 0.9998], ["Ga", 0.8328, 0.1633, 0.0014], ["N", 0.1633, 0.6662, 0.0119], ["N", 0.3313, 0.9974, 0.0148], ["N", 0.1672, 0.1659, 0.0135], ["N", 0.328, 0.4937, 0.0127], ["N", 0.494, 0.8282, 0.0137], ["N", 0.5044, 0.334, 0.0148], ["N", 0.6656, 0.6679, 0.0153], ["N", 0.8326, 0.997, 0.0145], ["N", 0.6659, 0.1654, 0.0131], ["N", 0.8334, 0.5053, 0.0135], ["N", 0.9996, 0.8344, 0.0137], ["N", 0.9948, 0.3349, 0.0135], ["Ga", 0.166, 0.6663, 0.0532], ["Ga", 0.3326, 0.999, 0.0551], ["Ga", 0.1663, 0.1668, 0.0543], ["Ga", 0.3318, 0.4991, 0.0539], ["Ga", 0.4985, 0.8316, 0.0543], ["Ga", 0.5013, 0.3337, 0.0551], ["Ga", 0.6676, 0.6672, 0.0552], ["Ga", 0.8335, 0.9995, 0.0548], ["Ga", 0.667, 0.1669, 0.0544], ["Ga", 0.8343, 0.5014, 0.054], ["Ga", 1.0, 0.8334, 0.0542], ["Ga", 0.9996, 0.3345, 0.054], ["N", 0.0, 0.5, 0.0674], ["N", 0.1667, 0.8333, 0.0674], ["N", 0.0, 0.0, 0.0674], ["N", 0.1667, 0.3333, 0.0674], ["N", 0.3333, 0.6667, 0.0674], ["N", 0.3333, 0.1667, 0.0674], ["N", 0.5, 0.5, 0.0674], ["N", 0.6667, 0.8333, 0.0674], ["N", 0.5, 0.0, 0.0674], ["N", 0.6667, 0.3333, 0.0674], ["N", 0.8333, 0.6667, 0.0674], ["N", 0.8333, 0.1667, 0.0674], ["Ga", 0.0, 0.5, 0.1082], ["Ga", 0.1667, 0.8333, 0.1082], ["Ga", 0.0, 0.0, 0.1082], ["Ga", 0.1667, 0.3333, 0.1082], ["Ga", 0.3333, 0.6667, 0.1082], ["Ga", 0.3333, 0.1667, 0.1082], ["Ga", 0.5, 0.5, 0.1082], ["Ga", 0.6667, 0.8333, 0.1082], ["Ga", 0.5, 0.0, 0.1082], ["Ga", 0.6667, 0.3333, 0.1082], ["Ga", 0.8333, 0.6667, 0.1082], ["Ga", 0.8333, 0.1667, 0.1082], ["N", 0.1667, 0.6667, 0.1215], ["N", 0.3333, 1.0, 0.1215], ["N", 0.1667, 0.1667, 0.1215], ["N", 0.3333, 0.5, 0.1215], ["N", 0.5, 0.8333, 0.1215], ["N", 0.5, 0.3333, 0.1215], ["N", 0.6667, 0.6667, 0.1215], ["N", 0.8333, 1.0, 0.1215], ["N", 0.6667, 0.1667, 0.1215], ["N", 0.8333, 0.5, 0.1215], ["N", 0.0, 0.8333, 0.1215], ["N", 1.0, 0.3333, 0.1215], ["Ga", 0.1667, 0.6667, 0.1623], ["Ga", 0.3333, 1.0, 0.1623], ["Ga", 0.1667, 0.1667, 0.1623], ["Ga", 0.3333, 0.5, 0.1623], ["Ga", 0.5, 0.8333, 0.1623], ["Ga", 0.5, 0.3333, 0.1623], ["Ga", 0.6667, 0.6667, 0.1623], ["Ga", 0.8333, 1.0, 0.1623], ["Ga", 0.6667, 0.1667, 0.1623], ["Ga", 0.8333, 0.5, 0.1623], ["Ga", 0.0, 0.8333, 0.1623], ["Ga", 1.0, 0.3333, 0.1623], ["N", 0.0, 0.5, 0.1756], ["N", 0.1667, 0.8333, 0.1756], ["N", 0.0, 0.0, 0.1756], ["N", 0.1667, 0.3333, 0.1756], ["N", 0.3333, 0.6667, 0.1756], ["N", 0.3333, 0.1667, 0.1756], ["N", 0.5, 0.5, 0.1756], ["N", 0.6667, 0.8333, 0.1756], ["N", 0.5, 0.0, 0.1756], ["N", 0.6667, 0.3333, 0.1756], ["N", 0.8333, 0.6667, 0.1756], ["N", 0.8333, 0.1667, 0.1756], ["Ga", 0.0, 0.5, 0.2164], ["Ga", 0.1667, 0.8333, 0.2164], ["Ga", 0.0, 0.0, 0.2164], ["Ga", 0.1667, 0.3333, 0.2164], ["Ga", 0.3333, 0.6667, 0.2164], ["Ga", 0.3333, 0.1667, 0.2164], ["Ga", 0.5, 0.5, 0.2164], ["Ga", 0.6667, 0.8333, 0.2164], ["Ga", 0.5, 0.0, 0.2164], ["Ga", 0.6667, 0.3333, 0.2164], ["Ga", 0.8333, 0.6667, 0.2164], ["Ga", 0.8333, 0.1667, 0.2164], ["N", 0.1667, 0.6667, 0.2297], ["N", 0.3333, 1.0, 0.2297], ["N", 0.1667, 0.1667, 0.2297], ["N", 0.3333, 0.5, 0.2297], ["N", 0.5, 0.8333, 0.2297], ["N", 0.5, 0.3333, 0.2297], ["N", 0.6667, 0.6667, 0.2297], ["N", 0.8333, 1.0, 0.2297], ["N", 0.6667, 0.1667, 0.2297], ["N", 0.8333, 0.5, 0.2297], ["N", 0.0, 0.8333, 0.2297], ["N", 1.0, 0.3333, 0.2297], ["H", 0.3333, 1.0, 0.251], ["H", 0.1667, 0.1667, 0.251], ["H", 0.3333, 0.5, 0.251], ["H", 0.5, 0.8333, 0.251], ["H", 0.6667, 0.6667, 0.251], ["H", 0.6667, 0.1667, 0.251], ["H", 0.8333, 0.5, 0.251], ["H", 0.0, 0.8333, 0.251], ["H", 1.0, 0.3333, 0.251], ["Al", 0.6278, 0.6671, 0.9455], ["Si", 0.3418, 0.5814, 0.6899], ["O", 0.7076, 0.6945, 0.9132], ["O", 0.009, 0.8053, 0.6731], ["O", 0.2071, 0.896, 0.6269], ["O", 0.2882, 0.6168, 0.962], ["Al", 0.4249, 0.2679, 0.7933], ["Al", 0.3573, 0.4151, 0.9039], ["O", 0.6687, 0.0673, 0.8181], ["Al", 0.6124, 0.6625, 0.8815], ["Al", 0.8139, 0.5876, 0.7497], ["O", 0.117, 0.6481, 0.8151], ["Si", 0.3086, 0.5914, 0.9296], ["Al", 0.8788, 0.3606, 0.6949], ["O", 0.708, 0.8049, 0.7155], ["O", 0.346, 0.7135, 0.7048], ["O", 0.6298, 0.8137, 0.9636], ["O", 0.0399, 0.0168, 0.625], ["O", 0.4792, 0.2089, 0.7232], ["Si", 0.399, 0.1997, 0.8973], ["O", 0.699, 0.6518, 0.7621], ["O", 0.4945, 0.6434, 0.675], ["Si", 0.5997, 0.9486, 0.883], ["Al", 0.1758, 0.1861, 0.6377], ["Al", 0.5287, 0.2144, 0.687], ["O", 0.7105, 0.408, 0.7592], ["O", 0.3551, 0.287, 0.823], ["O", 0.1906, 0.502, 0.7534], ["Al", 0.5209, 0.3433, 0.953], ["O", 0.7015, 0.627, 0.6626], ["Si", 0.2136, 0.5799, 0.8216], ["Si", 0.7952, 0.6973, 0.8312], ["O", 0.9606, 0.7571, 0.826], ["Si", 0.0349, 0.7184, 0.8011], ["Si", 0.5344, 0.5318, 0.7513], ["O", 0.2944, 0.9545, 0.7336], ["O", 0.2196, 0.4352, 0.9164], ["O", 0.7127, 0.5386, 0.8185], ["O", 0.3244, 0.1661, 0.6238], ["Al", 0.8743, 0.2217, 0.8963], ["O", 0.4595, 0.3377, 0.9201], ["Al", 0.6825, 0.8045, 0.7503], ["O", 0.3566, 0.0629, 0.915], ["O", 0.7696, 0.6737, 0.8661], ["O", 0.3361, 0.6217, 0.6212], ["O", 0.7575, 0.8201, 0.8248], ["Al", 0.9978, 0.8507, 0.9468], ["Al", 0.6509, 0.2546, 0.739], ["O", 0.9154, 0.1497, 0.8192], ["O", 0.5029, 0.247, 0.8714], ["Si", 0.6364, 0.4742, 0.6463], ["O", 0.8337, 0.7232, 0.9635], ["Al", 0.6728, 0.652, 0.699], ["O", 0.6953, 0.2563, 0.7033], ["O", 0.8516, 0.341, 0.8117], ["O", 0.3898, 0.1773, 0.9664], ["Al", 0.2608, 0.7849, 0.7216], ["O", 0.632, 0.1301, 0.7632], ["O", 0.9908, 0.0048, 0.9602], ["Si", 0.5772, 0.1017, 0.7951], ["O", 0.218, 0.1606, 0.7263], ["O", 0.4797, 0.6517, 0.7544], ["O", 0.0562, 0.5047, 0.6238], ["O", 0.566, 0.5069, 0.7202], ["O", 0.837, 0.6432, 0.7142], ["Si", 0.9762, 0.3021, 0.803], ["O", 0.3391, 0.6339, 0.7987], ["O", 0.4532, 0.4044, 0.7713], ["O", 0.9336, 0.4161, 0.7297], ["O", 0.1713, 0.8911, 0.9626], ["Al", 0.1911, 0.2718, 0.7043], ["O", 0.3084, 0.7093, 0.9102], ["O", 0.2762, 0.6216, 0.8521], ["O", 0.4862, 0.046, 0.6199], ["Al", 0.7706, 0.9719, 0.8082], ["O", 0.1213, 0.4123, 0.8169], ["Si", 0.8287, 0.4176, 0.9386], ["O", 0.9121, 0.3213, 0.8666], ["O", 0.9152, 0.7123, 0.6196], ["O", 0.5578, 0.7836, 0.8757], ["Al", 0.7532, 0.426, 0.7976], ["O", 0.7345, 0.9314, 0.7741], ["Al", 0.8046, 0.2004, 0.8419], ["Al", 0.8491, 0.6744, 0.9007], ["Al", 0.4173, 0.3309, 0.8551], ["Al", 0.3632, 0.7485, 0.8758], ["O", 0.7334, 0.4322, 0.6282], ["Al", 0.88, 0.3994, 0.6407], ["Si", 0.1941, 0.4948, 0.6344], ["O", 0.8075, 0.0982, 0.9637], ["O", 0.5383, 0.5115, 0.6245], ["Si", 0.0421, 0.3707, 0.742], ["O", 0.9117, 0.5984, 0.7809], ["O", 0.6806, 0.3498, 0.9609], ["O", 0.5503, 0.5051, 0.9664], ["O", 0.628, 0.9691, 0.9157], ["O", 0.1762, 0.341, 0.622], ["O", 0.0455, 0.2726, 0.7184], ["O", 0.4865, 0.9851, 0.9631], ["Al", 0.3456, 0.0122, 0.949], ["O", 0.9555, 0.4919, 0.9609], ["O", 0.089, 0.6988, 0.7134], ["Si", 0.3227, 0.116, 0.7366], ["O", 0.4544, 0.9311, 0.8725], ["O", 0.6554, 0.8203, 0.6236], ["O", 0.9079, 0.5205, 0.6757], ["O", 0.7451, 0.0738, 0.871], ["O", 0.9978, 0.8164, 0.9127], ["O", 0.4249, 0.9701, 0.7982], ["Si", 0.9654, 0.136, 0.9484], ["Al", 0.5758, 0.6741, 0.643], ["O", 0.3984, 0.0669, 0.6691], ["O", 0.9494, 0.1388, 0.9159], ["Si", 0.3282, 0.636, 0.7653], ["O", 0.3127, 0.4515, 0.7089], ["O", 0.9766, 0.2805, 0.7704], ["O", 0.1855, 0.2066, 0.6718], ["O", 0.2116, 0.5132, 0.6672], ["O", 0.462, 0.5954, 0.9259], ["O", 0.084, 0.2683, 0.9648], ["O", 0.3129, 0.7709, 0.757], ["O", 0.5503, 0.3551, 0.6682], ["O", 0.1306, 0.8506, 0.7828], ["O", 0.8171, 0.2862, 0.6108], ["Si", 0.3585, 0.0411, 0.6365], ["Al", 0.3013, 0.925, 0.7724], ["O", 0.2857, 0.2451, 0.8849], ["Si", 0.967, 0.6714, 0.6922], ["O", 0.8152, 0.2833, 0.9237], ["Al", 0.0286, 0.8545, 0.6387], ["O", 0.4707, 0.4951, 0.8737], ["O", 0.3407, 0.1198, 0.7707], ["Al", 0.6329, 0.9683, 0.9501], ["O", 0.8164, 0.5207, 0.9171], ["O", 0.8988, 0.2936, 0.6645], ["O", 0.5822, 0.2545, 0.8035]]}, "structure_after_r2scan": {"lattice_angstrom": [[9.567, 5.524, 0.0], [-9.567, 5.524, 0.0], [0.0, 0.0, 48.004]], "sites_fractional": [["Ga", 0.0025, 0.4959, 0.5849], ["Ga", 0.1685, 0.8376, 0.5855], ["Ga", 0.0034, 0.0026, 0.5852], ["Ga", 0.1735, 0.337, 0.5811], ["Ga", 0.3408, 0.6671, 0.5845], ["Ga", 0.3395, 0.1694, 0.5833], ["Ga", 0.5107, 0.5007, 0.5839], ["Ga", 0.6682, 0.8345, 0.5866], ["Ga", 0.4994, 0.0039, 0.5836], ["Ga", 0.6886, 0.3363, 0.5884], ["Ga", 0.845, 0.6725, 0.5841], ["Ga", 0.8341, 0.18, 0.5835], ["N", 0.1723, 0.6704, 0.573], ["N", 0.331, 0.0003, 0.5702], ["N", 0.1713, 0.169, 0.5712], ["N", 0.3436, 0.5021, 0.5704], ["N", 0.5015, 0.8358, 0.5718], ["N", 0.5114, 0.3336, 0.5729], ["N", 0.6747, 0.6704, 0.5715], ["N", 0.8363, 0.0069, 0.5739], ["N", 0.6621, 0.1632, 0.5692], ["N", 0.8421, 0.5048, 0.5708], ["N", 0.0086, 0.8435, 0.57], ["N", 0.0099, 0.3371, 0.5693], ["Ga", 0.1671, 0.6675, 0.5314], ["Ga", 0.3326, 0.9994, 0.5302], ["Ga", 0.1668, 0.1661, 0.5303], ["Ga", 0.3352, 0.5008, 0.53], ["Ga", 0.5005, 0.8342, 0.531], ["Ga", 0.5029, 0.3334, 0.5314], ["Ga", 0.6683, 0.6675, 0.5309], ["Ga", 0.8334, 0.0009, 0.5316], ["Ga", 0.6654, 0.1667, 0.53], ["Ga", 0.8338, 0.5, 0.5308], ["Ga", 0.0014, 0.8346, 0.5302], ["Ga", 0.0007, 0.3341, 0.5295], ["N", 0.0, 0.5, 0.5171], ["N", 0.1667, 0.8333, 0.5171], ["N", 0.0, 0.0, 0.5171], ["N", 0.1667, 0.3333, 0.5171], ["N", 0.3333, 0.6667, 0.5171], ["N", 0.3333, 0.1667, 0.5171], ["N", 0.5, 0.5, 0.5171], ["N", 0.6667, 0.8333, 0.5171], ["N", 0.5, 0.0, 0.5171], ["N", 0.6667, 0.3333, 0.5171], ["N", 0.8333, 0.6667, 0.5171], ["N", 0.8333, 0.1667, 0.5171], ["Ga", 0.0, 0.5, 0.4763], ["Ga", 0.1667, 0.8333, 0.4763], ["Ga", 0.0, 0.0, 0.4763], ["Ga", 0.1667, 0.3333, 0.4763], ["Ga", 0.3333, 0.6667, 0.4763], ["Ga", 0.3333, 0.1667, 0.4763], ["Ga", 0.5, 0.5, 0.4763], ["Ga", 0.6667, 0.8333, 0.4763], ["Ga", 0.5, 0.0, 0.4763], ["Ga", 0.6667, 0.3333, 0.4763], ["Ga", 0.8333, 0.6667, 0.4763], ["Ga", 0.8333, 0.1667, 0.4763], ["N", 0.1667, 0.6667, 0.4629], ["N", 0.3333, 1.0, 0.4629], ["N", 0.1667, 0.1667, 0.4629], ["N", 0.3333, 0.5, 0.4629], ["N", 0.5, 0.8333, 0.4629], ["N", 0.5, 0.3333, 0.4629], ["N", 0.6667, 0.6667, 0.4629], ["N", 0.8333, 1.0, 0.4629], ["N", 0.6667, 0.1667, 0.4629], ["N", 0.8333, 0.5, 0.4629], ["N", 0.0, 0.8333, 0.4629], ["N", 1.0, 0.3333, 0.4629], ["Ga", 0.1667, 0.6667, 0.4222], ["Ga", 0.3333, 1.0, 0.4222], ["Ga", 0.1667, 0.1667, 0.4222], ["Ga", 0.3333, 0.5, 0.4222], ["Ga", 0.5, 0.8333, 0.4222], ["Ga", 0.5, 0.3333, 0.4222], ["Ga", 0.6667, 0.6667, 0.4222], ["Ga", 0.8333, 1.0, 0.4222], ["Ga", 0.6667, 0.1667, 0.4222], ["Ga", 0.8333, 0.5, 0.4222], ["Ga", 0.0, 0.8333, 0.4222], ["Ga", 1.0, 0.3333, 0.4222], ["N", 0.0, 0.5, 0.4088], ["N", 0.1667, 0.8333, 0.4088], ["N", 0.0, 0.0, 0.4088], ["N", 0.1667, 0.3333, 0.4088], ["N", 0.3333, 0.6667, 0.4088], ["N", 0.3333, 0.1667, 0.4088], ["N", 0.5, 0.5, 0.4088], ["N", 0.6667, 0.8333, 0.4088], ["N", 0.5, 0.0, 0.4088], ["N", 0.6667, 0.3333, 0.4088], ["N", 0.8333, 0.6667, 0.4088], ["N", 0.8333, 0.1667, 0.4088], ["Ga", 0.0, 0.5, 0.3681], ["Ga", 0.1667, 0.8333, 0.3681], ["Ga", 0.0, 0.0, 0.3681], ["Ga", 0.1667, 0.3333, 0.3681], ["Ga", 0.3333, 0.6667, 0.3681], ["Ga", 0.3333, 0.1667, 0.3681], ["Ga", 0.5, 0.5, 0.3681], ["Ga", 0.6667, 0.8333, 0.3681], ["Ga", 0.5, 0.0, 0.3681], ["Ga", 0.6667, 0.3333, 0.3681], ["Ga", 0.8333, 0.6667, 0.3681], ["Ga", 0.8333, 0.1667, 0.3681], ["N", 0.1667, 0.6667, 0.3547], ["N", 0.3333, 1.0, 0.3547], ["N", 0.1667, 0.1667, 0.3547], ["N", 0.3333, 0.5, 0.3547], ["N", 0.5, 0.8333, 0.3547], ["N", 0.5, 0.3333, 0.3547], ["N", 0.6667, 0.6667, 0.3547], ["N", 0.8333, 1.0, 0.3547], ["N", 0.6667, 0.1667, 0.3547], ["N", 0.8333, 0.5, 0.3547], ["N", 0.0, 0.8333, 0.3547], ["N", 1.0, 0.3333, 0.3547], ["H", 0.3333, 1.0, 0.3335], ["H", 0.1667, 0.1667, 0.3335], ["H", 0.3333, 0.5, 0.3335], ["H", 0.5, 0.8333, 0.3335], ["H", 0.6667, 0.6667, 0.3335], ["H", 0.6667, 0.1667, 0.3335], ["H", 0.8333, 0.5, 0.3335], ["H", 0.0, 0.8333, 0.3335], ["H", 1.0, 0.3333, 0.3335], ["Ga", 0.9903, 0.496, 0.9966], ["Ga", 0.1611, 0.8339, 0.9999], ["Ga", 0.9959, 0.9975, 0.9998], ["Ga", 0.1525, 0.3249, 0.9985], ["Ga", 0.3213, 0.6567, 0.9975], ["Ga", 0.3325, 0.1655, 0.0031], ["Ga", 0.4983, 0.4995, 0.0031], ["Ga", 0.6604, 0.8269, 0.0014], ["Ga", 0.4927, 0.9953, 0.0022], ["Ga", 0.6694, 0.3352, 0.0005], ["Ga", 0.8312, 0.6687, 0.9998], ["Ga", 0.8295, 0.1612, 0.0007], ["N", 0.1584, 0.664, 0.0114], ["N", 0.3287, 0.9962, 0.0145], ["N", 0.1635, 0.1641, 0.0131], ["N", 0.3244, 0.4918, 0.0123], ["N", 0.4904, 0.8255, 0.0131], ["N", 0.5014, 0.3329, 0.0144], ["N", 0.664, 0.6658, 0.0147], ["N", 0.8292, 0.9946, 0.0139], ["N", 0.6634, 0.1644, 0.0128], ["N", 0.8306, 0.5019, 0.0133], ["N", 0.9989, 0.8355, 0.014], ["N", 0.9916, 0.3325, 0.0132], ["Ga", 0.1649, 0.6659, 0.0529], ["Ga", 0.3321, 0.9987, 0.0548], ["Ga", 0.1655, 0.1665, 0.054], ["Ga", 0.3312, 0.4988, 0.0536], ["Ga", 0.4981, 0.8313, 0.054], ["Ga", 0.5011, 0.3336, 0.0548], ["Ga", 0.6675, 0.6672, 0.0548], ["Ga", 0.8333, 0.9992, 0.0544], ["Ga", 0.6669, 0.167, 0.0541], ["Ga", 0.834, 0.5009, 0.0537], ["Ga", 0.0001, 0.8339, 0.0542], ["Ga", 0.9991, 0.3343, 0.0537], ["N", 0.0, 0.5, 0.0674], ["N", 0.1667, 0.8333, 0.0674], ["N", 0.0, 0.0, 0.0674], ["N", 0.1667, 0.3333, 0.0674], ["N", 0.3333, 0.6667, 0.0674], ["N", 0.3333, 0.1667, 0.0674], ["N", 0.5, 0.5, 0.0674], ["N", 0.6667, 0.8333, 0.0674], ["N", 0.5, 0.0, 0.0674], ["N", 0.6667, 0.3333, 0.0674], ["N", 0.8333, 0.6667, 0.0674], ["N", 0.8333, 0.1667, 0.0674], ["Ga", 0.0, 0.5, 0.1082], ["Ga", 0.1667, 0.8333, 0.1082], ["Ga", 0.0, 0.0, 0.1082], ["Ga", 0.1667, 0.3333, 0.1082], ["Ga", 0.3333, 0.6667, 0.1082], ["Ga", 0.3333, 0.1667, 0.1082], ["Ga", 0.5, 0.5, 0.1082], ["Ga", 0.6667, 0.8333, 0.1082], ["Ga", 0.5, 0.0, 0.1082], ["Ga", 0.6667, 0.3333, 0.1082], ["Ga", 0.8333, 0.6667, 0.1082], ["Ga", 0.8333, 0.1667, 0.1082], ["N", 0.1667, 0.6667, 0.1215], ["N", 0.3333, 1.0, 0.1215], ["N", 0.1667, 0.1667, 0.1215], ["N", 0.3333, 0.5, 0.1215], ["N", 0.5, 0.8333, 0.1215], ["N", 0.5, 0.3333, 0.1215], ["N", 0.6667, 0.6667, 0.1215], ["N", 0.8333, 1.0, 0.1215], ["N", 0.6667, 0.1667, 0.1215], ["N", 0.8333, 0.5, 0.1215], ["N", 0.0, 0.8333, 0.1215], ["N", 1.0, 0.3333, 0.1215], ["Ga", 0.1667, 0.6667, 0.1623], ["Ga", 0.3333, 1.0, 0.1623], ["Ga", 0.1667, 0.1667, 0.1623], ["Ga", 0.3333, 0.5, 0.1623], ["Ga", 0.5, 0.8333, 0.1623], ["Ga", 0.5, 0.3333, 0.1623], ["Ga", 0.6667, 0.6667, 0.1623], ["Ga", 0.8333, 1.0, 0.1623], ["Ga", 0.6667, 0.1667, 0.1623], ["Ga", 0.8333, 0.5, 0.1623], ["Ga", 0.0, 0.8333, 0.1623], ["Ga", 1.0, 0.3333, 0.1623], ["N", 0.0, 0.5, 0.1756], ["N", 0.1667, 0.8333, 0.1756], ["N", 0.0, 0.0, 0.1756], ["N", 0.1667, 0.3333, 0.1756], ["N", 0.3333, 0.6667, 0.1756], ["N", 0.3333, 0.1667, 0.1756], ["N", 0.5, 0.5, 0.1756], ["N", 0.6667, 0.8333, 0.1756], ["N", 0.5, 0.0, 0.1756], ["N", 0.6667, 0.3333, 0.1756], ["N", 0.8333, 0.6667, 0.1756], ["N", 0.8333, 0.1667, 0.1756], ["Ga", 0.0, 0.5, 0.2164], ["Ga", 0.1667, 0.8333, 0.2164], ["Ga", 0.0, 0.0, 0.2164], ["Ga", 0.1667, 0.3333, 0.2164], ["Ga", 0.3333, 0.6667, 0.2164], ["Ga", 0.3333, 0.1667, 0.2164], ["Ga", 0.5, 0.5, 0.2164], ["Ga", 0.6667, 0.8333, 0.2164], ["Ga", 0.5, 0.0, 0.2164], ["Ga", 0.6667, 0.3333, 0.2164], ["Ga", 0.8333, 0.6667, 0.2164], ["Ga", 0.8333, 0.1667, 0.2164], ["N", 0.1667, 0.6667, 0.2297], ["N", 0.3333, 1.0, 0.2297], ["N", 0.1667, 0.1667, 0.2297], ["N", 0.3333, 0.5, 0.2297], ["N", 0.5, 0.8333, 0.2297], ["N", 0.5, 0.3333, 0.2297], ["N", 0.6667, 0.6667, 0.2297], ["N", 0.8333, 1.0, 0.2297], ["N", 0.6667, 0.1667, 0.2297], ["N", 0.8333, 0.5, 0.2297], ["N", 0.0, 0.8333, 0.2297], ["N", 1.0, 0.3333, 0.2297], ["H", 0.3333, 1.0, 0.251], ["H", 0.1667, 0.1667, 0.251], ["H", 0.3333, 0.5, 0.251], ["H", 0.5, 0.8333, 0.251], ["H", 0.6667, 0.6667, 0.251], ["H", 0.6667, 0.1667, 0.251], ["H", 0.8333, 0.5, 0.251], ["H", 0.0, 0.8333, 0.251], ["H", 1.0, 0.3333, 0.251], ["Al", 0.5866, 0.6533, 0.9431], ["Si", 0.3229, 0.5686, 0.6911], ["O", 0.6805, 0.6749, 0.913], ["O", 0.991, 0.7959, 0.6728], ["O", 0.1983, 0.89, 0.6264], ["O", 0.2667, 0.5994, 0.9618], ["Al", 0.3947, 0.2517, 0.7923], ["Al", 0.3304, 0.399, 0.9026], ["O", 0.6368, 0.0479, 0.8176], ["Al", 0.5882, 0.6455, 0.8805], ["Al", 0.7821, 0.568, 0.7488], ["O", 0.0868, 0.6293, 0.8137], ["Si", 0.2746, 0.5714, 0.9288], ["Al", 0.8483, 0.3451, 0.6943], ["O", 0.6788, 0.7894, 0.7149], ["O", 0.3297, 0.7054, 0.704], ["O", 0.6167, 0.8046, 0.9628], ["O", 0.0326, 0.0106, 0.6247], ["O", 0.4484, 0.1938, 0.7228], ["Si", 0.3842, 0.1921, 0.8965], ["O", 0.6684, 0.6331, 0.7612], ["O", 0.4731, 0.6238, 0.6751], ["Si", 0.5702, 0.9276, 0.8826], ["Al", 0.1678, 0.1796, 0.6377], ["Al", 0.5032, 0.2053, 0.687], ["O", 0.6792, 0.3889, 0.7587], ["O", 0.3268, 0.2728, 0.8221], ["O", 0.1598, 0.4891, 0.7526], ["Al", 0.5083, 0.3404, 0.9517], ["O", 0.6845, 0.6158, 0.6622], ["Si", 0.1819, 0.5605, 0.8208], ["Si", 0.7671, 0.6798, 0.8308], ["O", 0.9315, 0.7403, 0.8246], ["Si", 0.0041, 0.6992, 0.7997], ["Si", 0.5043, 0.5138, 0.7498], ["O", 0.2667, 0.9384, 0.7329], ["O", 0.1906, 0.4138, 0.9161], ["O", 0.6827, 0.5204, 0.8183], ["O", 0.3147, 0.1597, 0.6233], ["Al", 0.8472, 0.2036, 0.8953], ["O", 0.4428, 0.3314, 0.919], ["Al", 0.6551, 0.7873, 0.7496], ["O", 0.3493, 0.0582, 0.9146], ["O", 0.7467, 0.6591, 0.8659], ["O", 0.3382, 0.6133, 0.6227], ["O", 0.7262, 0.8007, 0.8246], ["Al", 0.9942, 0.8441, 0.9457], ["Al", 0.6178, 0.2354, 0.7389], ["O", 0.8838, 0.1303, 0.818], ["O", 0.4845, 0.2385, 0.87], ["Si", 0.6193, 0.4675, 0.6458], ["O", 0.8486, 0.7138, 0.9637], ["Al", 0.6439, 0.6397, 0.6973], ["O", 0.6663, 0.2427, 0.7031], ["O", 0.8193, 0.3208, 0.8109], ["O", 0.3801, 0.1748, 0.9657], ["Al", 0.2396, 0.7716, 0.7212], ["O", 0.5958, 0.1086, 0.7628], ["O", 0.9817, 0.9968, 0.9592], ["Si", 0.5442, 0.0831, 0.795], ["O", 0.1855, 0.1404, 0.7255], ["O", 0.4492, 0.6332, 0.7533], ["O", 0.0559, 0.5059, 0.6241], ["O", 0.544, 0.4923, 0.7189], ["O", 0.817, 0.631, 0.714], ["Si", 0.9438, 0.283, 0.8018], ["O", 0.3094, 0.6148, 0.7983], ["O", 0.4209, 0.3839, 0.7692], ["O", 0.9052, 0.4025, 0.7286], ["O", 0.1678, 0.8874, 0.9617], ["Al", 0.1675, 0.26, 0.7045], ["O", 0.2683, 0.6851, 0.9093], ["O", 0.2435, 0.6027, 0.8514], ["O", 0.478, 0.0422, 0.6198], ["Al", 0.7388, 0.9521, 0.8078], ["O", 0.0894, 0.3933, 0.8157], ["Si", 0.812, 0.4046, 0.9378], ["O", 0.8859, 0.301, 0.8655], ["O", 0.9145, 0.7049, 0.6186], ["O", 0.5285, 0.7633, 0.875], ["Al", 0.7223, 0.4078, 0.7971], ["O", 0.7039, 0.9123, 0.7738], ["Al", 0.7749, 0.1811, 0.8412], ["Al", 0.8287, 0.6643, 0.9009], ["Al", 0.3942, 0.3174, 0.8538], ["Al", 0.3313, 0.7281, 0.8754], ["O", 0.7169, 0.4273, 0.6268], ["Al", 0.8697, 0.4022, 0.6409], ["Si", 0.1865, 0.4866, 0.635], ["O", 0.7954, 0.089, 0.9632], ["O", 0.5184, 0.5003, 0.6236], ["Si", 0.0126, 0.3567, 0.7412], ["O", 0.8797, 0.5784, 0.7801], ["O", 0.6672, 0.3468, 0.9603], ["O", 0.5318, 0.5009, 0.965], ["O", 0.5999, 0.944, 0.9154], ["O", 0.1687, 0.3354, 0.6216], ["O", 0.0208, 0.2618, 0.7173], ["O", 0.4797, 0.983, 0.9628], ["Al", 0.3403, 0.0108, 0.9487], ["O", 0.9398, 0.466, 0.9601], ["O", 0.0711, 0.6813, 0.7111], ["Si", 0.2918, 0.0983, 0.7361], ["O", 0.4244, 0.9106, 0.8726], ["O", 0.6347, 0.8046, 0.623], ["O", 0.8842, 0.5101, 0.6744], ["O", 0.7148, 0.0549, 0.8707], ["O", 0.9788, 0.8101, 0.9112], ["O", 0.3913, 0.9529, 0.7984], ["Si", 0.9527, 0.1262, 0.9476], ["Al", 0.5291, 0.6557, 0.6406], ["O", 0.3786, 0.0551, 0.669], ["O", 0.9287, 0.1272, 0.9153], ["Si", 0.2997, 0.6193, 0.7649], ["O", 0.2912, 0.4391, 0.7104], ["O", 0.9449, 0.2635, 0.7692], ["O", 0.1754, 0.2076, 0.6715], ["O", 0.1962, 0.4999, 0.6677], ["O", 0.4304, 0.5824, 0.9236], ["O", 0.0706, 0.2575, 0.9645], ["O", 0.2892, 0.757, 0.7565], ["O", 0.5289, 0.3411, 0.666], ["O", 0.0984, 0.8291, 0.7808], ["O", 0.8238, 0.3006, 0.6091], ["Si", 0.3483, 0.0345, 0.6363], ["Al", 0.2715, 0.9078, 0.7719], ["O", 0.2649, 0.2294, 0.8843], ["Si", 0.945, 0.6601, 0.6919], ["O", 0.7851, 0.2651, 0.9225], ["Al", 0.0186, 0.8464, 0.6387], ["O", 0.4441, 0.4801, 0.8725], ["O", 0.3085, 0.1016, 0.7702], ["Al", 0.6224, 0.9624, 0.9494], ["O", 0.805, 0.5115, 0.9165], ["O", 0.8724, 0.2832, 0.6636], ["O", 0.5504, 0.2367, 0.8029]]}, "definitions": "The barrier for holes is the channel's valence edge less the insulator's, and that for electrons is the insulator's conduction edge less the channel's. By our own rule, the glass's valence edge passes over one filled level for every 20 anions, which in oxides usually puts it 0.2 to 0.7 eV under the highest, and with nitrogen can put it further. Its conduction edge passes over up to as many empty levels that are spread over fewer than ten atoms.", "run_times": ["r²SCAN and HSE06 on the channel's crystal (4 atoms): 11 s on 16 vCPUs (Intel Xeon).", "melt, quench and vibrations of the glass with PET-MAD, 6 runs (116 atoms): 2,317 to 2,415 s each on 4 vCPUs (AMD EPYC).", "r²SCAN relaxation of the glass in the DFT code, 6 runs (116 atoms): 118 to 211 s each on 16 vCPUs (AMD EPYC, Intel Xeon).", "levels of the glass in the DFT code, once with HSE06 and twice with dielectric-dependent PBE0, 6 runs (116 atoms): 167 to 314 s each on 16 vCPUs (AMD EPYC, Intel Xeon).", "melt and quench of the insulator on the channel with PET-MAD, 10 runs (304 atoms): 1,662 to 3,035 s each on 16 vCPUs (AMD EPYC).", "r²SCAN relaxation of the stack in the DFT code, 10 runs (394 atoms): 287 to 1,329 s each on 16 vCPUs (AMD EPYC, Intel Xeon)."]}